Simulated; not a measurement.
{"formula": "Ba2Y2O5", "space_group": "C2/m", "property": "band gap under pressure", "method": {"name": "r²SCAN, from cells of slightly less and more volume with the shape and atoms relaxed, at 0 K", "program": "dft", "known_error": "In our tests of r²SCAN on nine mostly stiff crystals without moments, the gap's dE/d ln V was on average 1.0 eV from the measured one and its dE/dP 7 meV per GPa, though a soft crystal's error per GPa can be many times that."}, "notes": ["The remaining notes are on the crystal's structure and ground state.", "The gap in r²SCAN is typically 20 to 30% too narrow, by our tests."], "caution": "The crystal's structure or ground state is in some doubt; see the notes after the results.", "structure": {"cell": {"a": 12.346, "b": 4.299, "c": 7.082, "beta": 123.71}, "sites": [["Ba", "4i", 0.3702, 0, 0.0214], ["Y", "4i", 0.1125, 0, 0.4132], ["O", "2a", 0, 0, 0], ["O", "4i", 0.1133, 0, 0.7265], ["O", "4i", 0.3442, 0, 0.6188]], "relaxed_in": "r²SCAN", "starting_structure": "a calculated one from the Alexandria database"}, "values": {"gap_slope_with_pressure_meV_per_GPa": -10.3, "gap_slope_with_log_volume_eV": 1.09, "least_direct_gap_slope_with_log_volume_eV": 1.08, "hydrostatic_bulk_modulus_GPa": 106}, "ground_state": {"method": "r²SCAN", "program": "dft", "energy_above_hull_meV_per_atom": 56, "band_gap_eV": 3.34, "magnetic_order": "none"}, "notes_on_the_results": {"notes": ["With 2% less and more volume (steps of 0.02 in ln V), and the shape and atoms relaxed, the pressure changes by +2.21 and −2.02 GPa, which is a bulk modulus of 106 GPa. Each 1% of volume changes a by 0.37%, b by 0.14% and c by 0.52%, and the angles too.", "The r²SCAN gap changes by −22 meV when squeezed and by +22 meV when stretched, so dE/d ln V is 1.09 eV and dE/dP is −10.3 meV per GPa.", "The least direct gap changes by −22 meV when squeezed and by +21 meV when stretched, so its dE/d ln V is 1.08 eV and its dE/dP is −10.2 meV per GPa.", "The remaining notes are on the crystal's structure and ground state.", "Another structure of this formula, one built by analogy in space group Pbam, lies 5 meV per atom below the crystal."]}, "run_times": {"this_property": ["r²SCAN relaxation in a fixed cell, 7 runs (9 atoms, 270 k-points): from 6 s (1 step) to 18 s (5 steps) on 16 vCPUs (AMD EPYC), summing to 69 s.", "r²SCAN single point with band energies, 3 runs (9 atoms, 72 k-points, bands at 77 k-points): 11 s each on 4 vCPUs (AMD EPYC), summing to 33 s.", "Together these used 21 vCPU-minutes."]}}